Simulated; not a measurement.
{"formula": "FrTl3Cl4", "space_group": "Cmmm", "property": "band gap", "method": {"name": "HSE06, without phonons or spin–orbit coupling, but for the values that name the coupling", "program": "dft", "known_error": "In our tests on ten halides of Tl or Pb, HSE06 without spin–orbit coupling missed the measured gap by 0.3 eV on average, either way."}, "notes": ["The change that spin–orbit coupling makes to the gap is from HSE06 made self-consistent with it.", "In our tests on five halides of Tl or Pb, HSE06's gap with the coupling was 0.4 to 1.0 eV narrower than the measured one.", "Coordinates of k are in the reciprocal axes of the conventional cell.", "The remaining notes are on the crystal's structure and ground state.", "Nearly all the compounds of Fr from which the hull is built are copies of like elements' compounds, so a missing competing phase is likelier than usual."], "values": {"band_gap_eV": 3.72, "gap_type": "indirect, but nearly direct", "valence_top_at": "zone-boundary point k = (0.5, 0.5, 0.5)", "conduction_bottom_at": "zone-boundary point k = (0, 1, 0.5)", "least_direct_gap_eV": 3.74, "least_direct_gap_at": "zone-boundary point k = (0, 1, 0.5)", "band_gap_with_spin_orbit_eV": 3.39, "gap_type_with_spin_orbit": "indirect", "least_direct_gap_with_spin_orbit_eV": 3.43}, "structure": {"cell": {"a": 9.257, "b": 13.084, "c": 4.625}, "sites": [["Fr", "2a", 0, 0, 0], ["Tl", "2b", 0.5, 0, 0], ["Tl", "4f", 0.25, 0.25, 0.5], ["Cl", "4h", 0.2694, 0, 0.5], ["Cl", "4i", 0, 0.259, 0]], "relaxed_in": "r²SCAN+rVV10", "starting_structure": "a guess, made by putting other elements into another crystal's structure, with its cell estimated from like compounds, by learned potentials and a fit to DFT's volumes"}, "ground_state": {"method": "r²SCAN+rVV10", "program": "dft", "energy_above_hull_meV_per_atom": 60, "band_gap_eV": 3.1, "band_gap_with_spin_orbit_eV": 2.77, "magnetic_order": "none"}, "run_times": {"this_property": ["HSE06 single point with band energies, 2 runs (8 atoms, bands at 1 k-point): 8 s (12 k-points) and 11 s (16 k-points) on 16 vCPUs (Intel Xeon).", "HSE06+SOC single point with band energies (8 atoms, 12 k-points, bands at 1 k-point): 2.0 min on 32 vCPUs (Intel Xeon).", "Together these used 69 vCPU-minutes."]}}